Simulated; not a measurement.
{"formula": "ZnGa2O4", "space_group": "Fd-3m", "property": "phonon-limited carrier mobility", "of": {"carriers": "electrons"}, "method": {"name": "Iterated Boltzmann equation with all phonons and electron–phonon matrix elements in PBEsol at the structure given, dipoles and quadrupoles included, on bands that our own script fitted to HSE06's, without spin–orbit coupling", "program": "ABINIT 10.8.3, and our DFT code for HSE06's bands", "known_error": "It leaves out defects, dopants, polarons and two-phonon scattering, and in our tests ten mobilities of crystals without oxygen came out 0.7 to 3.2 times those measured, and those of KTaO₃'s and anatase's electrons, which lie in bands of d states, five and eight times."}, "notes": ["The remaining notes are on the crystal's structure and ground state.", "The gap in r²SCAN is typically 20 to 30% too narrow, by our tests."], "caution": "Some of these results are doubtful; see the notes after them.", "structure": {"origin_choice": 2, "cell": {"a": 8.328}, "sites": [["Zn", "8a", 0.125, 0.125, 0.125], ["Ga", "16d", 0.5, 0.5, 0.5], ["O", "32e", 0.2616, 0.2616, 0.2616]], "relaxed_in": "r²SCAN", "starting_structure": "a calculated one from the Materials Project"}, "values": {"drift_mobility_300K_cm2_per_V_s": 370, "weighted_mobility_300K_cm2_per_V_s": 54, "diffusion_coefficient_300K_cm2_per_s": 9.6, "momentum_relaxation_time_300K_fs": 61, "acoustic_branches_share_of_resistance_to_nearest_5_percent": 0, "conductivity_mass_300K_in_electron_masses": 0.28, "density_of_states_mass_of_all_valleys_300K_in_electron_masses": 0.28, "effective_density_of_states_300K_1e19_per_cm3": 0.37, "modelled_seebeck_coefficient_at_1e18_per_cm3_300K_microvolt_per_K": -280, "modelled_highest_power_factor_300K_microwatt_per_cm_K2": 5.7, "electronic_permittivity": 3.7, "static_permittivity": 10.7, "highest_phonon_energy_meV": 85}, "measured": ["The measured static permittivity is 10.5, at room temperature, from the Lyddane–Sachs–Teller relation, on a single crystal (Stokey et al., Applied Physics Letters, 2020).", "The measured electronic permittivity is 3.78, at room temperature, by infrared ellipsometry, on a single crystal (Stokey et al., Applied Physics Letters, 2020).", "A static permittivity can change greatly with temperature where a phonon is soft."], "ground_state": {"method": "r²SCAN", "program": "our DFT code", "energy_above_hull_meV_per_atom": 0, "magnetic_order": "none"}, "notes_on_the_results": {"notes": ["The electrons lie in one valley at Γ.", "The permittivities are PBEsol's, with its gap widened by 1.82 eV, as much as HSE06 widens it between PBEsol's edges. 1/ε∞ − 1/ε₀, together with the polar phonons' energy, sets how strongly those of long wavelength scatter. At shorter wavelengths the scattering keeps more of PBEsol's own screening.", "The Seebeck coefficient and the power factor are from a model with these carriers alone, in which the conductivity is a power of the energy, fitted to the Boltzmann equation's solution. The power factor is the highest within the doping that the model covers, at about 4 × 10¹⁸ per cm³. The model leaves out scattering by dopants, screening by their carriers, and phonon drag. In our tests on 19 samples of seven crystals, within the doping that it covers, it gave 0.3 to 1.4 times the measured Seebeck coefficients, and typically 0.8 times. It gave 1.2 to 6 times four measured power factors. Whether a crystal with so wide a gap can be doped that far isn't calculated. With a third as many wavevectors the power factor is 17% higher.", "With PBEsol's own bands (conductivity mass 0.25 mₑ) and electronic permittivity (4.3), the mobility would be about 1.2 times as high. With a third as many wavevectors for the carriers, the mobility is 10% higher, so a finer mesh would probably lower it further.", "The remaining notes are on the crystal's structure and ground state.", "Learned potentials relaxed some other structures of this formula and put them higher, and DFT didn't calculate them, so one may still be lower."]}, "run_times": {"this_property": ["ABINIT, PBEsol search for band valleys with its ground state (14 atoms): 15 min on 32 vCPUs (AMD EPYC).", "ABINIT, PBEsol DFPT electron–phonon coupling with its ground state and iterative Boltzmann mobilities (14 atoms, 3×3×3 q-mesh, k-meshes up to 62×62×62 near the band edge): 4.6 h on 60 vCPUs (Intel Xeon)."]}}